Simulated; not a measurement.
{"material": "amorphous Hf₀.₉Al₀.₁O₁.₉₅ on monolayer WS₂", "family": "amorphous insulators on monolayer channels", "design": {"channel": "WS2", "host": "Hf", "guest": "Al", "share": 0.1, "nitrogen": 0}, "what": "one cell of amorphous Hf₀.₉Al₀.₁O₁.₉₅", "formula": "Al4Hf31O68", "method": "Quenched from the melt with the learned potential PET-MAD, which also gave the vibrations, and relaxed with its cell in r²SCAN (our DFT code). The gap with vibrations is from one snapshot, so its difference from the gap at rest is noisy. A gap is at Γ. It passes over one filled level for every 20 anions, and up to as many empty ones that are spread over fewer than ten atoms. The optical permittivity is from r²SCAN in VASP.", "check_against_measurements": {"summary": "This method failed its check, against 20 barriers for holes by photoemission on MoS₂ and WS₂ of one or more layers. A change of insulator was 1.31 eV off (root mean square), where 0.5 was allowed and predicting no change gives 1.28. The values were 1.0 eV off, and the worst, one each of TiO₂ and ZnO, 2.5 eV. Three changes of channel on silica were 0.95 eV off, against 0.57. Six conduction edges by internal photoemission were from 0.4 eV too low to 1.4 eV too high. These figures are from before hydrogen was tethered to the anions in the melt. The channel's gap, which the barrier for electrons subtracts, is unchecked, as are the density, the permittivity and the bonds.", "properties": {}}, "caveats": ["By our own rule, a cell is partly crystallised if its cations' strongest Bragg peak is over half a perfect crystal's. Glassy ones have 0.15 to 0.4 of it, and some lie between.", "The hybrid's gaps of these glasses can miss those of real films by about 2 eV either way. Silica's is 9.9 eV against a measured 8.9 (Afanas'ev and Stesmans, 2000)."], "quench_ps": 14.4, "partly_crystallised": false, "density_g_cm3": 8.435, "optical_permittivity_zz": 3.957, "gap_ev": {"r2scan": 4.796, "hse06": 5.893, "dielectric_dependent_pbe0": 6.679, "dielectric_dependent_pbe0_with_vibrations": 6.128}, "cations": {"Al": {"anions_around": 4.0, "median_bond_angstrom": 1.757}, "Hf": {"anions_around": 6.387, "median_bond_angstrom": 2.103}}, "largest_force_left_ev_angstrom": 0.051, "structure_from_learned_potential": {"lattice_angstrom": [[10.975, 0.0, 0.0], [0.0, 10.975, 0.0], [0.0, 0.0, 10.975]], "sites_fractional": [["Al", 0.7032, 0.7937, 0.4647], ["O", 0.0029, 0.3124, 0.2503], ["Hf", 0.4026, 0.6845, 0.0294], ["Hf", 0.7114, 0.4913, 0.372], ["Hf", 0.812, 0.6179, 0.8469], ["Hf", 0.9385, 0.2899, 0.4335], ["O", 0.3404, 0.6717, 0.5673], ["O", 0.8791, 0.4602, 0.4683], ["O", 0.3218, 0.1404, 0.8843], ["O", 0.7123, 0.7794, 0.8543], ["O", 0.0666, 0.9307, 0.3263], ["O", 0.1523, 0.8923, 0.6125], ["Hf", 0.1577, 0.4237, 0.295], ["O", 0.3879, 0.6409, 0.2093], ["Hf", 0.7389, 0.0817, 0.9971], ["O", 0.2096, 0.9153, 0.8595], ["O", 0.9175, 0.141, 0.9543], ["Hf", 0.7389, 0.3565, 0.7103], ["O", 0.2634, 0.3869, 0.9014], ["Hf", 0.4837, 0.285, 0.5544], ["Al", 0.7415, 0.1869, 0.2736], ["Hf", 0.2809, 0.7999, 0.7013], ["O", 0.8673, 0.1231, 0.3507], ["O", 0.2852, 0.5276, 0.3844], ["O", 0.7523, 0.3099, 0.3703], ["O", 0.1322, 0.4222, 0.7142], ["Hf", 0.4545, 0.4665, 0.2353], ["O", 0.098, 0.158, 0.754], ["O", 0.5301, 0.5523, 0.3792], ["O", 0.6134, 0.0961, 0.2421], ["O", 0.7468, 0.924, 0.0913], ["Hf", 0.3854, 0.9586, 0.9392], ["O", 0.7765, 0.6561, 0.0322], ["O", 0.6274, 0.4223, 0.1989], ["Hf", 0.0827, 0.0649, 0.9177], ["Hf", 0.1369, 0.5209, 0.8784], ["O", 0.2972, 0.3676, 0.1833], ["O", 0.734, 0.6411, 0.4972], ["O", 0.7524, 0.9097, 0.3592], ["Hf", 0.3983, 0.6942, 0.3915], ["Hf", 0.26, 0.286, 0.7367], ["O", 0.2436, 0.7918, 0.3333], ["Hf", 0.0665, 0.7363, 0.3372], ["O", 0.4311, 0.9456, 0.2645], ["O", 0.4466, 0.3084, 0.7529], ["Hf", 0.0981, 0.7989, 0.9864], ["O", 0.108, 0.3742, 0.4603], ["O", 0.5489, 0.0466, 0.9891], ["O", 0.6032, 0.1692, 0.6621], ["O", 0.3797, 0.9099, 0.567], ["Hf", 0.2366, 0.952, 0.2188], ["Hf", 0.2285, 0.0312, 0.5257], ["O", 0.3068, 0.8487, 0.0759], ["O", 0.1874, 0.6446, 0.7375], ["O", 0.2646, 0.0829, 0.3543], ["O", 0.9877, 0.6411, 0.9223], ["O", 0.1239, 0.2121, 0.0252], ["Hf", 0.8252, 0.8961, 0.7528], ["O", 0.3174, 0.1563, 0.6135], ["O", 0.1112, 0.9672, 0.0767], ["O", 0.9703, 0.9052, 0.8807], ["Hf", 0.2146, 0.5265, 0.5721], ["Hf", 0.5392, 0.9956, 0.6076], ["O", 0.7319, 0.0292, 0.8262], ["O", 0.8328, 0.4284, 0.0272], ["O", 0.7828, 0.2164, 0.123], ["O", 0.6904, 0.2624, 0.8797], ["O", 0.682, 0.8797, 0.6022], ["O", 0.4068, 0.7858, 0.8634], ["Hf", 0.9061, 0.6154, 0.561], ["O", 0.0531, 0.124, 0.5026], ["Hf", 0.6043, 0.9059, 0.2369], ["Al", 0.981, 0.1379, 0.6479], ["O", 0.0566, 0.4468, 0.0378], ["Hf", 0.9267, 0.5785, 0.1158], ["O", 0.5558, 0.7909, 0.0888], ["Hf", 0.5276, 0.173, 0.8391], ["O", 0.2223, 0.6491, 0.9816], ["O", 0.6741, 0.4924, 0.8422], ["O", 0.4556, 0.31, 0.3603], ["Hf", 0.436, 0.1371, 0.2938], ["O", 0.4941, 0.2841, 0.0099], ["O", 0.0793, 0.6282, 0.495], ["Hf", 0.9563, 0.2901, 0.0707], ["O", 0.0637, 0.5675, 0.2552], ["O", 0.3309, 0.3877, 0.5873], ["O", 0.0149, 0.7516, 0.1446], ["O", 0.9204, 0.7822, 0.4504], ["O", 0.8168, 0.5787, 0.2586], ["O", 0.8646, 0.4942, 0.7106], ["O", 0.8817, 0.7245, 0.707], ["Al", 0.6968, 0.791, 0.013], ["O", 0.9027, 0.999, 0.6203], ["O", 0.8768, 0.2557, 0.6214], ["Hf", 0.9239, 0.9719, 0.4308], ["O", 0.6301, 0.3958, 0.5736], ["O", 0.3323, 0.1029, 0.1299], ["O", 0.5604, 0.7916, 0.385], ["Hf", 0.6389, 0.4075, 0.0092], ["O", 0.5028, 0.1082, 0.4649], ["O", 0.4921, 0.5249, 0.0358], ["Hf", 0.3081, 0.2617, 0.0312], ["O", 0.4715, 0.0012, 0.7741]]}, "structure_after_r2scan": {"lattice_angstrom": [[10.867, -0.223, -0.028], [-0.223, 11.141, -0.033], [-0.028, -0.033, 10.946]], "sites_fractional": [["Al", 0.702, 0.7932, 0.4619], ["O", 0.999, 0.3139, 0.2502], ["Hf", 0.4019, 0.6822, 0.0284], ["Hf", 0.7091, 0.4899, 0.3723], ["Hf", 0.8106, 0.6192, 0.8431], ["Hf", 0.9338, 0.2961, 0.4378], ["O", 0.341, 0.6741, 0.5639], ["O", 0.8751, 0.4613, 0.4721], ["O", 0.3157, 0.1376, 0.8927], ["O", 0.7115, 0.776, 0.8539], ["O", 0.0674, 0.9292, 0.3216], ["O", 0.1541, 0.885, 0.6098], ["Hf", 0.1525, 0.4283, 0.2911], ["O", 0.3848, 0.6381, 0.2056], ["Hf", 0.7382, 0.08, 0.9885], ["O", 0.2101, 0.9115, 0.8546], ["O", 0.9178, 0.1435, 0.9425], ["Hf", 0.7381, 0.3536, 0.711], ["O", 0.2562, 0.3839, 0.9039], ["Hf", 0.4808, 0.2869, 0.5564], ["Al", 0.7486, 0.1823, 0.2756], ["Hf", 0.2824, 0.796, 0.697], ["O", 0.8676, 0.1248, 0.363], ["O", 0.2861, 0.5268, 0.3837], ["O", 0.7521, 0.3107, 0.3634], ["O", 0.1292, 0.4192, 0.7117], ["Hf", 0.4513, 0.4679, 0.2352], ["O", 0.1022, 0.1572, 0.7535], ["O", 0.5295, 0.5538, 0.3773], ["O", 0.6175, 0.0917, 0.2492], ["O", 0.7475, 0.9258, 0.0847], ["Hf", 0.3845, 0.9541, 0.9357], ["O", 0.7751, 0.654, 0.0311], ["O", 0.6237, 0.425, 0.1987], ["Hf", 0.0829, 0.0636, 0.9178], ["Hf", 0.133, 0.5177, 0.8758], ["O", 0.2899, 0.3748, 0.1807], ["O", 0.7331, 0.6433, 0.494], ["O", 0.7578, 0.9068, 0.3562], ["Hf", 0.3954, 0.6932, 0.3874], ["Hf", 0.2579, 0.2916, 0.7374], ["O", 0.243, 0.7892, 0.3317], ["Hf", 0.0631, 0.737, 0.3353], ["O", 0.433, 0.9439, 0.2579], ["O", 0.4464, 0.3157, 0.7584], ["Hf", 0.1028, 0.7981, 0.9841], ["O", 0.1055, 0.3796, 0.4595], ["O", 0.5467, 0.0522, 0.9924], ["O", 0.6055, 0.1824, 0.6708], ["O", 0.387, 0.9163, 0.5752], ["Hf", 0.2378, 0.9505, 0.2196], ["Hf", 0.2329, 0.0308, 0.536], ["O", 0.302, 0.8452, 0.0734], ["O", 0.1864, 0.6398, 0.7336], ["O", 0.275, 0.0678, 0.3659], ["O", 0.9871, 0.6377, 0.9199], ["O", 0.1195, 0.209, 0.0326], ["Hf", 0.8251, 0.894, 0.7509], ["O", 0.3242, 0.1624, 0.6187], ["O", 0.1163, 0.9679, 0.0721], ["O", 0.9692, 0.9055, 0.8807], ["Hf", 0.2128, 0.5245, 0.5693], ["Hf", 0.5497, 0.0034, 0.6155], ["O", 0.727, 0.0231, 0.8174], ["O", 0.8277, 0.4242, 0.0363], ["O", 0.7907, 0.2028, 0.1247], ["O", 0.69, 0.261, 0.8866], ["O", 0.6809, 0.8794, 0.5992], ["O", 0.4076, 0.7881, 0.8601], ["Hf", 0.9052, 0.6189, 0.5598], ["O", 0.0623, 0.121, 0.5056], ["Hf", 0.6062, 0.9059, 0.2342], ["Al", 0.9829, 0.1392, 0.6462], ["O", 0.0533, 0.4462, 0.0352], ["Hf", 0.925, 0.5758, 0.1146], ["O", 0.5562, 0.7895, 0.0862], ["Hf", 0.5191, 0.1807, 0.8452], ["O", 0.2219, 0.6471, 0.9764], ["O", 0.6748, 0.4866, 0.8396], ["O", 0.4519, 0.3078, 0.3608], ["Hf", 0.4431, 0.1335, 0.3003], ["O", 0.49, 0.2869, 0.0131], ["O", 0.0789, 0.6273, 0.491], ["Hf", 0.9547, 0.288, 0.0691], ["O", 0.0656, 0.5702, 0.2505], ["O", 0.3312, 0.3916, 0.5886], ["O", 0.0182, 0.751, 0.1414], ["O", 0.9233, 0.7848, 0.4532], ["O", 0.8204, 0.5802, 0.2619], ["O", 0.8672, 0.4961, 0.7111], ["O", 0.88, 0.7261, 0.7054], ["Al", 0.6998, 0.7882, 0.0126], ["O", 0.9042, 0.9995, 0.6203], ["O", 0.8802, 0.2553, 0.6228], ["Hf", 0.9292, 0.9722, 0.4304], ["O", 0.634, 0.3971, 0.5717], ["O", 0.3277, 0.1124, 0.1449], ["O", 0.5597, 0.7904, 0.3791], ["Hf", 0.6349, 0.4117, 0.0093], ["O", 0.5109, 0.1118, 0.4727], ["O", 0.4915, 0.5285, 0.0318], ["Hf", 0.3025, 0.2605, 0.0366], ["O", 0.4701, 0.0099, 0.7769]]}, "run_times": ["r²SCAN and HSE06 on the channel in our DFT code, 2 runs (3 to 12 atoms): 22 to 28 s each on 16 vCPUs (AMD EPYC, Intel Xeon).", "melt, quench and vibrations of the glass with PET-MAD, 6 runs (103 atoms): 2,058 to 2,235 s each on 4 vCPUs (AMD EPYC).", "r²SCAN relaxation of the glass in our DFT code, 6 runs (103 atoms): 117 to 565 s each on 16 vCPUs (AMD EPYC, Intel Xeon).", "levels of the glass in our DFT code, once with HSE06 and twice with dielectric-dependent PBE0, 6 runs (103 atoms): 446 to 1,844 s each on 16 vCPUs (AMD EPYC, Intel Xeon).", "melt and quench of the film with PET-MAD, 16 runs (124 atoms): 1,739 to 2,379 s each on 4 vCPUs (AMD EPYC).", "relaxation of the sheet on the film with PET-MAD and D3, 16 runs (160 atoms): 308 to 636 s each on 4 vCPUs (AMD EPYC, Intel Xeon).", "r²SCAN+rVV10 relaxation of the stack in our DFT code, 16 runs (160 atoms): 86 to 168 s each on 16 vCPUs (AMD EPYC, Intel Xeon)."]}